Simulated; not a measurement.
{"formula": "KGeF3", "space_group": "P2_1/m", "property": "one free layer's structure and bands, and the energy to peel it off the crystal", "method": {"name": "r²SCAN+rVV10, with HSE06 for the gap that is marked so", "program": "dft", "known_error": "In our tests its exfoliation energies lay within the wide scatter of measurements for three crystals and 35% under the one measurement for a fourth, the gaps of 11 monolayers were on average a fifth narrower than tunnelling spectra give on a substrate (which itself narrows them), and the ionisation energies of three dichalcogenides were within 0.15 eV of the usual values on a substrate, so that with the narrow gaps their affinities came out 0.4 to 0.6 eV too large, while wide-gap BN's ionisation energy was 1.5 eV too small. Those tests were all without HSE06."}, "notes": ["X lies along the layer's a, and Y along its b.", "Here k is in the reciprocal vectors of the layer's cell.", "The layer's values leave out spin–orbit coupling.", "The layer was relaxed with about 14 Å of vacuum between its images, keeping its symmetry, and wasn't tested for distortions or unstable vibrations. Its cell is converged to about 0.3% by its stress, with any steps made between relaxations in fixed cells.", "The space group and the ground state are the bulk crystal's, as are the sizes of the errors in the later notes, though their warnings about the method hold for the layer too.", "The remaining notes are on the crystal's structure and ground state.", "The gap of a halide in r²SCAN+rVV10 is typically 25 to 35% too narrow, by our tests."], "caution": "Some of these results are doubtful; see the notes after them.", "structure": {"free_layer": {"layer_group_in_its_standard_setting": "p2_1/m11", "cell": {"a": 4.561, "b": 5.478, "gamma": 90.0}, "columns": ["element", "x", "y", "height_Å"], "atoms": [["K", 0.2366, 0.25, -1.046], ["K", 0.7633, 0.75, 1.046], ["Ge", 0.6793, 0.75, -2.573], ["Ge", 0.3207, 0.25, 2.573], ["F", 0.2885, 0.75, -2.07], ["F", 0.7454, 0.5104, -1.308], ["F", 0.7454, 0.9896, -1.308], ["F", 0.2546, 0.0104, 1.308], ["F", 0.2546, 0.4896, 1.308], ["F", 0.7115, 0.25, 2.07]], "relaxed_in": "r²SCAN+rVV10"}, "bulk_crystal": {"cell": {"a": 4.563, "b": 5.505, "c": 7.067, "beta": 98.66}, "sites": [["K", "2e", 0.1986, 0.25, 0.3382], ["Ge", "2e", 0.3965, 0.25, 0.859], ["F", "2e", 0.7786, 0.25, 0.8032], ["F", "4f", 0.2956, 0.0136, 0.6773]], "relaxed_in": "r²SCAN+rVV10", "starting_structure": "a calculated one, made by putting other elements into a structure from the Materials Project or the Crystallography Open Database and relaxing it with the learned potential PET-OMat"}}, "values": {"exfoliation_energy_meV_per_Å2": 18.1, "exfoliation_energy_meV_per_atom": 46, "layer_band_gap_eV": 5.14, "layer_gap_is_direct": false, "layer_least_direct_gap_eV": 5.4, "layer_valence_top_at": "a point near k = (0.5, 0.42)", "layer_conduction_bottom_at": "Y", "layer_band_gap_hse06_eV": 5.7, "layer_ionisation_energy_eV": 6.55, "layer_electron_affinity_eV": 1.41, "layer_magnetic_order": "none", "layer_thickness_between_outermost_nuclei_Å": 5.15, "layer_strain_when_freed_percent": {"least": -0.5, "greatest": 0.0}, "layer_spacing_in_the_crystal_Å": 6.99, "shortest_contact_between_layers_Å": 3.45}, "ground_state": {"method": "r²SCAN+rVV10", "program": "dft", "energy_above_hull_meV_per_atom": 85, "magnetic_order": "none"}, "notes_on_the_results": {"notes": ["Where the edges lie is less sure than the gap, since other valleys may come close.", "In HSE06, by the DFT code, at the same positions and without spin–orbit coupling, the layer's gap is 5.70 eV, indirect by 0.31 eV. The crystal's gap in HSE06 is 4.81 eV.", "The shortest contact between the crystal's layers is Ge–Ge, which may be partly a chemical bond, unlike those in the van der Waals crystals of our tests."]}, "run_times": {"this_property": ["r²SCAN+rVV10 single point, 15 runs (10 atoms): from 9 s to 26 s (both of those: 80 k-points) on 4 vCPUs (Intel Xeon), summing to 3.4 min.", "r²SCAN+rVV10 relaxation in a fixed cell, 4 runs (10 atoms, 20 k-points, cell with vacuum): from 8 s (6 steps) to 13 s (4 steps) on 16 vCPUs (Intel Xeon), summing to 39 s.", "r²SCAN+rVV10 single point with band energies, 2 runs (10 atoms, 25 k-points, cell with vacuum): 5 s (bands at 27 k-points) and 13 s (bands at 53 k-points) on 16 vCPUs.", "r²SCAN+rVV10 single point with band energies, 4 runs (10 atoms, 25 k-points, bands at 10 k-points, cell with vacuum): 9 to 18 s each on 4 vCPUs, summing to 59 s.", "HSE06 single point with band energies, 2 runs (10 atoms): 7 s (36 k-points, bands at 4 k-points) and 21 s (12 k-points, bands at 5 k-points, cell with vacuum) on 16 vCPUs (Intel Xeon).", "Together these used 40 vCPU-minutes."]}}